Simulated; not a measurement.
{"formula": "Ti5VGa6", "space_group": "Immm", "property": "Bader charges", "method": {"name": "r²SCAN, with Bader's analysis of the density", "program": "our DFT code", "known_error": "In our tests on over 100 crystals, our DFT code's and VASP's mean charges of an element differed by 0.01 e in the median, and by about 0.3 e at most, in perchlorates, where our DFT code's match a calculation with all the electrons."}, "notes": ["Sites are numbered by element in the order of the structure's list, and are given only where an element's atoms differ by 0.05 e or more.", "A Bader charge is not an oxidation state: in a salt it's usually smaller, and in an alloy it also counts how the atoms share the space.", "Our own script averages the atoms' charges, and gives any maximum of the density on a bond between two like atoms of a non-metal or metalloid to those atoms.", "Electrons between the atoms, as in an electride, count as an atom's unless the density has a maximum there.", "The remaining notes are on the crystal's structure and ground state.", "r²SCAN can give a metal moments that are too large, or that the real one lacks, and can choose the wrong order."], "structure": {"cell": {"a": 3.93, "b": 7.917, "c": 11.738}, "sites": [["Ti", "2a", 0, 0, 0], ["Ti", "4i", 0, 0, 0.3372], ["Ti", "4j", 0.5, 0, 0.1668], ["V", "2d", 0.5, 0, 0.5], ["Ga", "4h", 0, 0.2484, 0.5], ["Ga", "8l", 0, 0.2506, 0.1657]], "relaxed_in": "r²SCAN", "starting_structure": "a calculated one from the Alexandria database"}, "values": {"mean_charges_e": {"Ti": 0.98, "V": 0.53, "Ga": -0.9}, "charges_of_unlike_sites_e": {"Ti1": 0.93, "Ti2": 1.02, "Ti3": 0.95}, "mean_basin_volumes_Å3": {"Ti": 11.7, "V": 12.9, "Ga": 18.5}}, "ground_state": {"method": "r²SCAN", "program": "our DFT code", "energy_above_hull_meV_per_atom": 7, "magnetic_order": "antiferromagnetic"}, "run_times": {"this_property": ["Our DFT code, r²SCAN single point with Bader charges (24 atoms, 270 k-points, spin-polarised): 1.7 min on 16 vCPUs (AMD EPYC)."]}}